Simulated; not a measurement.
{"formula": "MgRh2Sn2", "space_group": "P4/mbm", "property": "Bader charges", "method": {"name": "r²SCAN, with Bader's analysis of the density", "program": "our DFT code", "known_error": "In our tests on over 100 crystals, our DFT code's and VASP's mean charges of an element differed by 0.01 e in the median, and by about 0.3 e at most, in perchlorates, where our DFT code's match a calculation with all the electrons."}, "notes": ["A Bader charge is not an oxidation state: in a salt it's usually smaller, and in an alloy it also counts how the atoms share the space.", "Our own script averages the atoms' charges, and gives any maximum of the density on a bond between two like atoms of a non-metal or metalloid to those atoms.", "Electrons between the atoms, as in an electride, count as an atom's unless the density has a maximum there.", "The values leave out spin–orbit coupling."], "structure": {"cell": {"a": 7.231, "c": 3.44}, "sites": [["Mg", "2a", 0, 0, 0], ["Rh", "4g", 0.1445, 0.6445, 0], ["Sn", "4h", 0.3467, 0.8467, 0.5]], "relaxed_in": "r²SCAN", "starting_structure": "a calculated one from the Alexandria database"}, "values": {"mean_charges_e": {"Mg": 1.56, "Rh": -1.1, "Sn": 0.32}, "mean_basin_volumes_Å3": {"Mg": 6.7, "Rh": 21.3, "Sn": 20.3}}, "ground_state": {"method": "r²SCAN", "program": "our DFT code", "energy_above_hull_meV_per_atom": 93, "magnetic_order": "none"}, "run_times": {"this_property": ["Our DFT code, r²SCAN single point with Bader charges (10 atoms, 504 k-points): 32 s on 4 vCPUs (Intel Xeon)."]}}